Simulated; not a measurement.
{"formula": "MnPtSe4", "space_group": "C2/m", "property": "relaxed structure and formation energy", "method": {"name": "r²SCAN+rVV10", "program": "dft", "known_error": "On layered crystals in our tests, it missed measured formation enthalpies by 0.08 eV per atom and volumes by 1.9% on average. Its competing phases and elements may have used any of our builds. Put on one zero, their energies agreed within 0.13 meV per atom in nine of ten, but about one magnetic run in fifty ended in another state."}, "notes": ["A learned potential took the relaxation's first steps, and DFT finished it. No distortion of lower symmetry was looked for, except any that an order of spins or orbitals brings, so the crystal may be unstable against one.", "The values with spin–orbit coupling rest on a further run, with no atom moved and the spins started along c. All the others leave it out.", "The hull is built from a list of measured and predicted phases of these elements, in the same method. Most of those were relaxed by a learned potential and then loosely by DFT, which in a few left the potential's cell as it was.", "In our tests the cohesive energies of 22 transition metals missed by 0.4 eV per atom on average, and a compound carries its elements' errors in proportion.", "The states at the Fermi level are averaged over about 0.1 eV.", "A label such as Se1 counts that element's sites, in the structure's order.", "The formation energy is relative to antiferromagnetic δ-Mn (lower in r²SCAN+rVV10 than its usual form), fcc Pt and trigonal Se.", "Our list of phases has no other structure of this formula, so none was compared.", "Without a U, r²SCAN+rVV10 can turn an insulating sulfide or selenide with moments into a metal, as r²SCAN did GaV₄S₈ in our tests, though most such metals had no gap in HSE06 either.", "r²SCAN+rVV10 can give a metal moments that are too large, or that the real one lacks, and can choose the wrong order."], "structure": {"cell": {"a": 12.758, "b": 3.653, "c": 6.301, "beta": 119.75}, "sites": [["Mn", "2a", 0, 0, 0], ["Pt", "2d", 0, 0.5, 0.5], ["Se", "4i", 0.1217, 0, 0.4539], ["Se", "4i", 0.3768, 0, 0.0399]], "relaxed_in": "r²SCAN+rVV10", "before_relaxation": {"source": "a calculated one from the Alexandria database", "space_group": "C2/m", "cell": {"a": 14.239, "b": 3.662, "c": 6.314, "beta": 116.28}, "sites": [["Mn", "2a", 0, 0, 0], ["Pt", "2d", 0, 0.5, 0.5], ["Se", "4i", 0.1071, 0, 0.4367], ["Se", "4i", 0.3925, 0, 0.0543]]}}, "values": {"formation_energy_eV_per_atom": -0.537, "energy_above_hull_meV_per_atom": 26, "cohesive_energy_eV_per_atom": 3.94, "band_gap_eV": 0.0, "states_at_fermi_level_per_eV_per_atom": 0.13, "unenhanced_sommerfeld_coefficient_mJ_per_K2_per_mol_of_atoms": 0.3, "density_g_per_cm3": 7.37, "volume_Å3_per_atom": 21.24, "magnetic_order": "antiferromagnetic", "kind_of_order_is_decided_in_this_method": true, "net_moment_μB_per_formula_unit": 0.0, "formation_energy_with_spin_orbit_eV_per_atom": -0.533, "band_gap_with_spin_orbit_eV": 0.0, "states_at_fermi_level_with_spin_orbit_per_eV_per_atom": 0.13, "dimensions_of_bonding": 2, "is_polar": false, "nearest_neighbours_Å": {"Mn–Se": 2.49, "Pt–Se": 2.51}, "neighbours": {"Mn": "6 Se (2 at 2.49 and 4 at 2.50 Å) [MnSe₆ octahedron, angles 86 to 94°]", "Pt": "6 Se (4 at 2.51 and 2 at 2.52 Å) [PtSe₆ octahedron, angles 86 to 94°]", "Se1": "1 Mn at 2.49 Å and 2 Pt at 2.51 Å", "Se2": "2 Mn at 2.50 Å and 1 Pt at 2.52 Å"}, "shortest_distances_of_other_pairs_Å": {"Mn–Pt": 3.64, "Mn–Mn": 3.65, "Pt–Pt": 3.65}, "lowest_mixture_of_other_formulas": [{"formula": "MnSe2", "space_group": "P-3m1", "share_of_atoms": 0.5, "formation_energy_eV_per_atom": -0.685, "structure_is_by_analogy": true}, {"formula": "PtSe2", "space_group": "P-3m1", "share_of_atoms": 0.5, "formation_energy_eV_per_atom": -0.443, "structure_is_from": "the Materials Project"}], "energy_above_that_mixture_meV_per_atom": 26}, "notes_on_the_results": {"notes": ["Through its 6 Se, Mn shares edges with 2 Mn and 4 Pt. Through its 6 Se, Pt shares edges with 4 Mn and 2 Pt.", "The strongest bonds, judged by their lengths, form layers, and the shortest contact between those is Se–Se at 3.51 Å.", "The MnSe₂ in the mixture lies 50 meV per atom below a measured form, which is in space group Pa-3 (COD 1010097).", "It has no gap, as the valence and conduction bands overlap, by at least 0.53 eV.", "With spin–orbit coupling it has no gap, as the valence and conduction bands overlap by at least 0.51 eV. Without it there is none, as they overlap by at least 0.53 eV. The two overlaps come from different k-points, so a change in them needn't all be the coupling's."]}, "run_times": {"relaxation_and_ground_state": ["The learned potential PET-OMat, first guess at the structure, which DFT may not use (6 atoms): 12 s on 4 vCPUs (AMD EPYC).", "r²SCAN+rVV10 single point, 2 runs (6 atoms, spin-polarised): 14 s (60 k-points) and 14 s (240 k-points, light settings) on 4 vCPUs (AMD EPYC).", "r²SCAN+rVV10 single point, 16 runs (spin-polarised, light settings): from 8 s (6 atoms, 300 k-points) to 43 s (24 atoms, 100 k-points) on 16 vCPUs (AMD EPYC), summing to 3.8 min.", "r²SCAN+rVV10 relaxation, 6 runs (spin-polarised): from 17 s (6 atoms, 135 k-points, 10 steps) to 57 s (12 atoms, 384 k-points, 2 steps) on 16 vCPUs (AMD EPYC), summing to 3.8 min.", "r²SCAN+rVV10 single point with band energies, 3 runs (12 atoms, 384 k-points, spin-polarised): from 33 s (bands at 36 k-points) to 55 s (bands at 239 k-points) on 16 vCPUs (AMD EPYC), summing to 2.1 min.", "r²SCAN+rVV10 single point with density of states (12 atoms, 100 k-points, 800-point k-mesh for the density of states, spin-polarised): 34 s on 16 vCPUs (AMD EPYC).", "r²SCAN+rVV10+SOC single point with density of states (12 atoms, 100 k-points, 800-point k-mesh for the density of states): 7.9 min on 16 vCPUs (AMD EPYC).", "r²SCAN+rVV10+SOC single point with band energies (12 atoms, 100 k-points, bands at 13 k-points): 3.6 min on 16 vCPUs (AMD EPYC).", "Together these used 5.8 vCPU-hours."]}}